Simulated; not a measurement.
{"formula": "Ba7SiO4(BO3)3Br", "space_group": "P6_3mc", "property": "spin–orbit splittings at the band edges", "method": {"name": "r²SCAN with spin–orbit coupling", "program": "dft", "known_error": "In our tests on 11 semiconductors with no atom heavier than tellurium, r²SCAN's split-off energies were typically 5% under the measured ones (in Carrier and Wei, arXiv:cond-mat/0403409), while its gaps are usually too narrow, and its spin splittings have had only one test against measurement (Sakano et al., arXiv:1205.3005)."}, "notes": ["The bands, and so the gap, were made self-consistent with spin–orbit coupling, with no atom moved.", "The remaining notes are on the crystal's structure and ground state.", "The gap in r²SCAN is typically 20 to 30% too narrow, by our tests."], "structure": {"cell": {"a": 11.351, "c": 7.354}, "sites": [["Ba", "2b", "1/3", "2/3", 0], ["Ba", "6c", 0.1486, 0.8514, 0.3024], ["Ba", "6c", 0.4739, 0.5261, 0.6449], ["Si", "2b", "1/3", "2/3", 0.4097], ["B", "6c", 0.1853, 0.8147, 0.8497], ["O", "2b", "1/3", "2/3", 0.6313], ["O", "6c", 0.1653, 0.8347, 0.6716], ["O", "6c", 0.4102, 0.5898, 0.3261], ["O", "12d", 0.0934, 0.396, 0.9424], ["Br", "2a", 0, 0, 0.0201]], "relaxed_in": "r²SCAN", "starting_structure": "a measured one from the Crystallography Open Database"}, "values": {"r²SCAN_gap_without_the_coupling_eV": 4.99, "r²SCAN_gap_with_the_coupling_eV": 4.98, "valence_top_at": "Γ", "conduction_bottom_at": "Γ", "valence_spin_splitting_meV": 0, "valence_spin_splitting_coefficient_α_eV_Å": "under 0.05", "conduction_spin_splitting_meV": 0, "conduction_spin_splitting_coefficient_α_eV_Å": "under 0.05"}, "ground_state": {"method": "r²SCAN", "program": "dft", "energy_above_hull_meV_per_atom": 4, "magnetic_order": "none"}, "notes_on_the_results": {"notes": ["Without the coupling, neither edge is a threefold level that lies clear of the other bands, so no split-off energy is given.", "Spins at the valence edge: the band's two branches lie within 1 meV of each other. Near Γ they have no splitting that is linear in k, or one with a coefficient under 0.05 eV Å. The fit gives about 0.030, which is too small to be resolved here.", "Spins at the conduction edge: the band's two branches lie within 1 meV of each other. Near Γ they have no splitting that is linear in k, or one with a coefficient under 0.05 eV Å."]}, "run_times": {"this_property": ["r²SCAN+SOC single point with band energies (50 atoms, 12 k-points, with a search for the band edges over many further k-points): 4.1 min on 16 vCPUs (AMD EPYC)."]}}